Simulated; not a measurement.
{"formula": "K2NaI3", "space_group": "Immm", "property": "Bader charges", "method": {"name": "r²SCAN+rVV10, with Bader's analysis of the density", "program": "our DFT code", "known_error": "In our tests on over 100 crystals, our DFT code's and VASP's mean charges of an element differed by 0.01 e in the median, and by about 0.3 e at most, in perchlorates, where our DFT code's match a calculation with all the electrons."}, "notes": ["A Bader charge is not an oxidation state: in a salt it's usually smaller, and in an alloy it also counts how the atoms share the space.", "Our own script averages the atoms' charges, and gives any maximum of the density on a bond between two like atoms of a non-metal or metalloid to those atoms.", "The values leave out spin–orbit coupling.", "The remaining notes are on the crystal's structure and ground state.", "The gap of a halide in r²SCAN+rVV10 is typically 25 to 35% too narrow, by our tests.", "With spin–orbit coupling a gap in r²SCAN+rVV10 is usually too narrow, so it needn't be nearer the real one than the gap without."], "structure": {"cell": {"a": 4.772, "b": 6.858, "c": 14.501}, "sites": [["K", "4i", 0, 0, 0.3295], ["Na", "2a", 0, 0, 0], ["I", "2d", 0.5, 0, 0.5], ["I", "4j", 0.5, 0, 0.1524]], "relaxed_in": "r²SCAN+rVV10", "starting_structure": "a calculated one from the Alexandria database"}, "values": {"mean_charges_e": {"K": 0.82, "Na": 0.88, "I": -0.84}, "mean_basin_volumes_Å3": {"K": 22.3, "Na": 11.0, "I": 60.6}}, "ground_state": {"method": "r²SCAN+rVV10", "program": "our DFT code", "energy_above_hull_meV_per_atom": 14, "magnetic_order": "none"}, "run_times": {"this_property": ["Our DFT code, r²SCAN+rVV10 single point with Bader charges (6 atoms, 160 k-points): 13 s on 4 vCPUs (AMD EPYC)."]}}